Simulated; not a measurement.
{"formula": "NbV8Al2", "space_group": "C2/m", "property": "electric field gradients and quadrupole couplings", "method": {"name": "r²SCAN", "program": "dft", "known_error": "In our tests on 74 crystals, none a known magnet or with a U, 83 quadrupole couplings lay typically 10% from the measured ones, but small ones can be far off, and in four salts with nearly degenerate d orbitals Fe's Mössbauer splittings were mostly 1.6 to 3 times too large."}, "notes": ["The gradients are for atoms at rest. Vzz is the tensor's principal value of largest size. A coupling is the size of eQVzz/h, for the isotope's tabulated quadrupole moment Q (Stone, IAEA, INDC(NDS)-0833, 2021). A site's number counts its element's sites in the structure's order.", "The gradients are those of the magnetic state, whose order, uneven filling of the orbitals or slight distortion can give a site a gradient or an asymmetry that the structure's symmetry forbids. Where it makes a site's atoms differ, the largest is given. An NQR line leaves out the hyperfine field of that order, which would split it.", "The remaining notes are on the crystal's structure and ground state.", "r²SCAN can give a metal moments that are too large, or that the real one lacks, and can choose the wrong order."], "values": {"sites": {"Nb": {"Vzz_1e21_V_per_m2": -6.33, "asymmetry": 0.14, "isotope": "93Nb", "quadrupole_coupling_size_MHz": 49.0, "highest_NQR_line_MHz": 8.15}, "V1": {"Vzz_1e21_V_per_m2": -2.87, "asymmetry": 0.58, "isotope": "51V", "quadrupole_coupling_size_MHz": 3.61, "highest_NQR_line_MHz": 0.746}, "V2": {"Vzz_1e21_V_per_m2": 1.68, "asymmetry": 0.2, "isotope": "51V", "quadrupole_coupling_size_MHz": 2.11, "highest_NQR_line_MHz": 0.451}, "V3": {"Vzz_1e21_V_per_m2": -0.81, "asymmetry": 0.61, "isotope": "51V", "quadrupole_coupling_size_MHz": 1.02, "highest_NQR_line_MHz": 0.21}, "V4": {"Vzz_1e21_V_per_m2": 0.73, "asymmetry": 0.63, "isotope": "51V", "quadrupole_coupling_size_MHz": 0.917, "highest_NQR_line_MHz": 0.188}, "Al": {"Vzz_1e21_V_per_m2": -1.33, "asymmetry": 0.29, "Vzz_axis": "at 27° to its shortest bond (to V)", "isotope": "27Al", "quadrupole_coupling_size_MHz": 4.72, "highest_NQR_line_MHz": 1.39}}}, "structure": {"cell": {"a": 14.433, "b": 4.222, "c": 5.193, "beta": 89.63}, "sites": [["Nb", "2a", 0, 0, 0], ["V", "4i", 0.0922, 0, 0.4538], ["V", "4i", 0.1789, 0, 0.9275], ["V", "4i", 0.3591, 0, 0.8139], ["V", "4i", 0.4578, 0, 0.2722], ["Al", "4i", 0.2763, 0, 0.3545]], "relaxed_in": "r²SCAN", "starting_structure": "a calculated one from the Alexandria database"}, "ground_state": {"method": "r²SCAN", "program": "dft", "energy_above_hull_meV_per_atom": 125, "magnetic_order": "antiferromagnetic"}, "notes_on_the_results": {"notes": ["By Löwdin's projections, Al's p orbital along the axis of Vzz holds 0.98 electrons, and the two across it 0.87 each on average. These counts move charge from anions to cations, so they compare only between sites with like neighbours, and to about 0.03 electron. In our tests an imbalance of under 0.2 electron followed the gradient poorly.", "At Nb, V1, V2, V3 and V4, a coarser mesh of k-points may change the gradient by up to a quarter, or by 0.04 × 10²¹ V/m² where it is small."]}, "run_times": {"this_property": ["r²SCAN single point with electric field gradients, 2 runs (22 atoms, spin-polarised): 59 s (288 k-points) and 80 s (600 k-points) on 16 vCPUs (AMD EPYC).", "r²SCAN single point (22 atoms, 288 k-points, spin-polarised): 72 s on 16 vCPUs (AMD EPYC).", "Together these used 56 vCPU-minutes."]}}